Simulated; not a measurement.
{"formula": "Mg4Se3S", "space_group": "Pmn2_1", "property": "point defect", "of": {"defect": "Al on Mg's site", "site": ["Mg", "2a", 0, 0.8302, 0.4823]}, "method": {"name": "r²SCAN+rVV10 supercell at one k-point, searched from several starting structures in PBEsol, corrected for its size, and set against HSE06's band edges", "program": "VASP 6.6.1, with our DFT code for the band edges and the permittivity, and pydefect 0.10.1 for the correction", "known_error": "Twenty donors' levels were 0.15 eV from measured ones on average, but the seven deeper than 0.1 eV were 0.4 off and the worst 1.4; formation energies were 0.5 eV off for Schottky and Frenkel pairs, nearly all in halides, and a like calculation of neutral oxygen vacancies was 0.8 eV off."}, "notes": ["The remaining notes are on the crystal's structure and ground state.", "The gap in r²SCAN+rVV10 is typically 20 to 30% too narrow, by our tests."], "caution": "Some of these results are doubtful; see the notes after them.", "structure": {"cell": {"a": 8.323, "b": 7.207, "c": 6.699}, "sites": [["Mg", "2a", 0, 0.1541, 0], ["Mg", "2a", 0, 0.8302, 0.4823], ["Mg", "4b", 0.2429, 0.6712, 0.0006], ["Se", "2a", 0, 0.163, 0.6161], ["Se", "4b", 0.2492, 0.3322, 0.1167], ["S", "2a", 0, 0.8316, 0.1162]], "relaxed_in": "r²SCAN+rVV10", "starting_structure": "a calculated one from the Alexandria database"}, "values": {"host_band_gap_eV": 3.86, "stable_charges": [1, 0], "further_charges_may_be_stable": true, "transition_levels": [{"charges": "+1/0", "above_valence_band_eV": null, "below_conduction_band_eV": null}], "formation_energy_with_fermi_level_at_valence_band_top_eV": {"+1": -2.35, "0": null, "-1": 5.2}, "formation_energy_with_fermi_level_in_mid_gap_eV": -0.42, "growth_for_these_energies": {"favours_the_defect": "most", "chemical_potentials_from_elements_at_0_K_eV": {"Al": 0.0, "Mg": -1.23}, "in_equilibrium_with": ["the phases into which the crystal would decompose, in its place", "elemental Al", "solid MgSe from the Materials Project", "solid MgAl₂S₄ from the Materials Project"]}, "unpaired_electrons": {"+1": 0, "0": 1}}, "ground_state": {"method": "r²SCAN+rVV10", "program": "our DFT code", "energy_above_hull_meV_per_atom": 29, "magnetic_order": "none"}, "notes_on_the_results": {"notes": ["Charges from +1 to −1 were calculated, in a supercell of 48 atoms whose images lie 9.8 Å apart. There, at one mean-value k-point, away from Γ, VASP relaxed eleven defect structures with PBEsol, and then, with r²SCAN+rVV10, the best at each charge that the defect held. A relaxation stops, often at its first step in the second functional, once it is predicted to gain under 4 meV more in the first or 8 meV in the second, and that gain is counted. One that runs out of steps may have up to 50 meV left. The size correction (after Kumagai and Oba) uses a static permittivity of 6.4 to 7.0 by axis. Of three sites it is on the one that is lowest at a charge of +1, by 0.05 and 0.08 eV in PBEsol. Its other charges were started only there, and on another site its levels may differ.", "Aligned by the mean electrostatic potential, HSE06's valence-band top lies 0.36 eV below r²SCAN+rVV10's, and its conduction-band bottom 0.03 eV above r²SCAN+rVV10's, whose gap is 3.47 eV with the supercell's settings. Unless it is said below, a deep level stays put while those edges move, so its depth changes by that edge's shift.", "It isn't known whether the defect can turn negative.", "At a charge of +1, it has 1 S at 2.28 Å and 3 Se at 2.42 Å, where Mg had 1 S at 2.45 Å and 3 Se at 2.56 Å. At a charge of 0 the defect has the localised electron. 36% of its orbital is on one Al, with 40% in all on three Se and 10% on one S nearby. The Al's bond to S, of 2.28 Å, lengthens by 0.16 Å, and its 3 bonds to Se, of 2.42 Å, lengthen by 0.17 Å.", "At a charge of −1 it or the atoms near it can rearrange, but the best such structure that was found misses being stable by 0.10 eV where it comes nearest: it has 1 S at 2.40 Å, 2 Se at 2.55 Å and 2 Mg at 2.85 to 2.88 Å, where Mg had 1 S at 2.45 Å and 3 Se at 2.56 Å (of which 1 Se is now 3.87 Å away), and lies 1.5 Å off the site.", "These energies put the crystal 29 meV per atom above its competing phases of other formulas, which is within the functional's error, so it is taken as level with them, which narrows the chemical potentials' range or fixes them.", "The following capture's numbers are only for information, and aren't settled, since the energy of one of its two charges isn't. At a charge of 0 the defect can capture a hole from the valence-band top, which frees 3.59 eV. The atoms then move, by 3.2 amu^½ Å in mass-weighted distance, and give 0.74 eV to phonons, so the emission peaks at 2.85 eV. Of that relaxation, 0.15 eV is the correction for the cell's size, mostly for the ions' polarisation beyond it. The motion and its forces are only those within the cell. By the forces that set off that motion, the phonons' mean energy is 28 meV, and so the Huang–Rhys factor is 27. That makes the band 0.34 eV wide at half its height in the cold, and 0.48 eV at 300 K. The two states' parabolas cross 2.7 eV up, which is the classical barrier to capture without light. Any error in HSE06's gap passes into these energies.", "At a charge of 0 the electron is loosely trapped. In our tests such ones came out up to 1.1 eV deeper than in HSE06, so that charge's energy and levels aren't settled.", "These numbers aren't settled, and are only for information. With the Fermi level at the valence-band top, the formation energy came out at 1.24 eV at a charge of 0. A localised carrier's energy is from an orbital of the distorted cell without it, and moves with its band edge from r²SCAN to HSE06. Counted from the valence-band top, the runs put the level (+1/0) at 3.58 eV.", "With the Fermi level less than 2.35 eV above the valence-band top its energy is below zero, so it would form until it had pushed the Fermi level back.", "Only the nearest neighbours are listed, so longer bonds may be left out. HSE06 often makes so wide a gap too narrow, by a few tenths of an eV or, in the widest, by over 2 eV, so levels may lie further from one edge or both than is given, and one just inside the true gap may be missed. The edges' error also passes into the formation energies of charged states, and of those with a shallow or localised carrier.", "The remaining notes are on the crystal's structure and ground state.", "Learned potentials relaxed some other structures of this formula and put them higher, and DFT didn't calculate them, so one may still be lower."]}, "run_times": {"this_property": ["Our DFT code, r²SCAN single point, 2 runs (16 atoms): 16 s (24 k-points) and 39 s (96 k-points) on 4 vCPUs (AMD EPYC).", "Our DFT code, r²SCAN single point with band energies (16 atoms, 24 k-points, bands at 72 k-points): 21 s on 16 vCPUs (AMD EPYC).", "Our DFT code, r²SCAN single point with band energies, 3 runs (16 atoms): from 16 s (24 k-points, bands at 5 k-points) to 25 s (54 k-points, bands at 4 k-points) on 4 vCPUs (AMD EPYC), summing to 60 s.", "Our DFT code, HSE06 single point (16 atoms, 3×3×3 k-mesh): 69 s on 16 vCPUs (AMD EPYC).", "Our DFT code, r²SCAN DFPT Γ-point phonons, permittivity and Born charges with their ground state (16 atoms, 24 k-points, further k-points of its own for the field's response): 83 s on 16 vCPUs (AMD EPYC).", "pydefect, finite-size charge corrections, 16 runs: 2 to 8 s each on 4 vCPUs (Intel Xeon), summing to 46 s.", "Its runs, timed or not, include those on the perfect crystal, and any on an element, but not those behind its hull of competing phases."]}}